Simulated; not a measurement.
{"formula": "Sc2TeS2", "space_group": "Immm", "property": "point defect", "of": {"defect": "Zr on Sc's site"}, "method": {"name": "r²SCAN+rVV10 supercell at one k-point, searched from several starting structures in PBEsol, corrected for its size, and set against HSE06's band edges", "program": "VASP 6.6.1, with our DFT code for the band edges and the permittivity, and pydefect 0.10.1 for the correction"}, "notes": ["Charges from +1 to −1 were calculated, in a supercell of 50 atoms whose images lie 10.9 Å apart. There, at one mean-value k-point, away from Γ, VASP relaxed ten defect structures with PBEsol, and then, with r²SCAN+rVV10, the best at each charge that the defect held. A relaxation stops, often at its first step in the second functional, once it is predicted to gain under 4 meV more in the first or 8 meV in the second, and that gain is counted. One that runs out of steps may have up to 50 meV left. The size correction (after Kumagai and Oba) uses a static permittivity of 17 to 24 by axis.", "The remaining notes are on the crystal's structure and ground state.", "Without spin–orbit coupling, a narrow gap in r²SCAN+rVV10 of a compound of Sb, Te, Hg or Tl can be too wide as well as too narrow."], "caution": "Some of these results are doubtful; see the notes after them.", "values": {"host_band_gap_eV": 1.53, "stable_charges": [1, 0], "further_charges_may_be_stable": true, "transition_levels": [{"charges": "+1/0", "above_valence_band_eV": 1.23, "below_conduction_band_eV": 0.29}], "formation_energy_with_fermi_level_at_valence_band_top_eV": {"+1": -0.66, "0": 0.57, "-1": 2.53}, "formation_energy_with_fermi_level_in_mid_gap_eV": 0.1, "growth_for_these_energies": {"favours_the_defect": "most", "chemical_potentials_from_elements_at_0_K_eV": {"Zr": -2.09, "Sc": -2.79}, "in_equilibrium_with": ["the phases into which the crystal would decompose, in its place", "solid Sc₂S₃ from the Materials Project", "solid Sc₂Te₃ from the Materials Project", "solid Sc₃S₄ (structure by analogy)", "solid ZrTe₂ from the Materials Project"]}, "unpaired_electrons": {"+1": 0, "0": 1}, "capture_of_a_carrier": {"charge_before": 0, "captures": "hole", "zero_phonon_line_eV": 1.23, "relaxation_energy_eV": 0.2, "mean_phonon_energy_meV": 29, "huang_rhys_factor": 6.8, "classical_barrier_to_nonradiative_capture_eV": 1.34, "emission_peak_if_radiative_eV": 1.03, "emission_width_at_300_K_eV": 0.25}}, "structure": {"cell": {"a": 3.9, "b": 5.079, "c": 12.531}, "sites": [["Sc", "4i", 0, 0, 0.1707], ["Te", "2b", 0, 0.5, 0.5], ["S", "4j", 0.5, 0, 0.3044]], "relaxed_in": "r²SCAN+rVV10", "starting_structure": "a calculated one, made by putting other elements into a structure from the Materials Project or the Crystallography Open Database and relaxing it with the learned potential PET-OMat"}, "ground_state": {"method": "r²SCAN+rVV10", "program": "our DFT code", "energy_above_hull_meV_per_atom": 25, "magnetic_order": "none"}, "notes_on_the_results": {"notes": ["Aligned by the mean electrostatic potential, HSE06's valence-band top lies 0.19 eV below r²SCAN+rVV10's, and its conduction-band bottom 0.28 eV above r²SCAN+rVV10's, whose gap is 1.05 eV with the supercell's settings. These values leave out spin–orbit coupling, which narrows the ground state's gap by 0.08 eV. Unless it is said below, a deep level stays put while those edges move, so its depth changes by that edge's shift.", "No negative state was found to be stable in the gap (though the crossing (0/−1) lies only 0.43 eV inside the conduction band).", "At a charge of +1, it has 4 S at 2.55 to 2.58 Å and 2 Te at 2.87 Å, where Sc had 4 S at 2.57 Å and 2 Te at 2.89 Å. At a charge of 0, with one unpaired electron and 34% of the atoms' spin on one Zr, it has 4 S at 2.55 to 2.58 Å and 2 Te at 2.89 to 2.95 Å, where Sc had 4 S at 2.57 Å and 2 Te at 2.89 Å.", "These energies put the crystal 25 meV per atom above its competing phases of other formulas, which is within the functional's error, so it is taken as level with them, which narrows the chemical potentials' range or fixes them.", "At a charge of 0 the defect can capture a hole from the valence-band top, which frees 1.23 eV. The atoms then move, by 1.4 amu^½ Å in mass-weighted distance, and give 0.20 eV to phonons, so the emission peaks at 1.03 eV. Of that relaxation, 0.11 eV is the correction for the cell's size, mostly for the ions' polarisation beyond it. The motion and its forces are only those within the cell. By the forces that set off that motion, the phonons' mean energy is 29 meV, and so the Huang–Rhys factor is 6.8. That makes the band 0.18 eV wide at half its height in the cold, and 0.25 eV at 300 K. The two states' parabolas cross 1.3 eV up, which is the classical barrier to capture without light. Any error in HSE06's gap passes into these energies. Stiff modes rule the phonons' mean energy, so the Huang–Rhys factor is a lower bound. This isn't the light of a transition within Zr's own d or f shells, which wasn't calculated. In our tests in GaN, this method's emission peaks were 0.15 to 0.9 eV too low.", "Where Zr has a partly filled d or f shell, its levels are less sure, since r²SCAN misplaces such a shell. At a charge of −1 the extra electrons spread widely from each of the search's usual starting structures that settled in PBEsol, whose conduction band lies too low. So four distorted starting structures were relaxed again at a k-point where that band lies 0.17 eV higher. None gave a settled structure with those electrons localised in the gap. A DX centre isn't ruled out.", "With the Fermi level less than 0.66 eV above the valence-band top its energy is below zero, so it would form until it had pushed the Fermi level back.", "At a charge of −1, where it isn't stable, the last carriers may be the band's own, which only so small a cell holds near the defect. Only the nearest neighbours are listed, so longer bonds may be left out."], "on_the_method": {"known_error": "Twenty donors' levels were 0.15 eV from measured ones on average, but the seven deeper than 0.1 eV were 0.4 off and the worst 1.4; formation energies were 0.5 eV off for Schottky and Frenkel pairs, nearly all in halides, and a like calculation of neutral oxygen vacancies was 0.8 eV off."}}, "run_times": {"this_property": ["Our DFT code, r²SCAN single point, 2 runs (5 atoms): 5 s (72 k-points) and 12 s (320 k-points) on 4 vCPUs (AMD EPYC).", "Our DFT code, r²SCAN single point with band energies, 3 runs (5 atoms, 72 k-points): from 7 s (bands at 12 k-points) to 46 s (bands at 109 k-points) on 4 vCPUs, summing to 61 s.", "Our DFT code, HSE06 single point with band energies (5 atoms, 144 k-points, bands at 6 k-points): 1.8 min on 16 vCPUs (Intel Xeon).", "Our DFT code, r²SCAN single point with band energies (5 atoms, 243 k-points, bands at 4 k-points): 4 s on 4 vCPUs (AMD EPYC 9R45).", "Our DFT code, r²SCAN DFPT Γ-point phonons, permittivity and Born charges with their ground state (5 atoms, 144 k-points, 576-point k-mesh for the density and further k-points of its own for the field's response): 1.9 min on 4 vCPUs (Intel Xeon Platinum 8375C).", "pydefect, finite-size charge corrections, 16 runs: 2 to 4 s each on 4 vCPUs, summing to 46 s.", "Its runs, timed or not, include those on the perfect crystal, and any on an element, but not those behind its hull of competing phases."]}}